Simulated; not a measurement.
{"formula": "Nb6FeGa2", "space_group": "P-62m", "property": "electric field gradients and quadrupole couplings", "method": {"name": "r²SCAN", "program": "dft", "known_error": "In our tests on 74 crystals, none a known magnet or with a U, 83 quadrupole couplings lay typically 10% from the measured ones, but small ones can be far off, and in four salts with nearly degenerate d orbitals Fe's Mössbauer splittings were mostly 1.6 to 3 times too large."}, "notes": ["The gradients are for atoms at rest. Vzz is the tensor's principal value of largest size. A coupling is the size of eQVzz/h, for the isotope's tabulated quadrupole moment Q (Stone, IAEA, INDC(NDS)-0833, 2021). A site's number counts its element's sites in the structure's order.", "The gradients are those of the magnetic state, whose order, uneven filling of the orbitals or slight distortion can give a site a gradient or an asymmetry that the structure's symmetry forbids. Where it makes a site's atoms differ, the largest is given. An NQR line leaves out the hyperfine field of that order, which would split it.", "The remaining notes are on the crystal's structure and ground state.", "r²SCAN puts the magnetic metals Cr, Fe and Co too low in energy beside many of their compounds, so one that has been made can seem unstable, most of all where that element is among its competing phases.", "r²SCAN can give a metal moments that are too large, or that the real one lacks, and can choose the wrong order."], "caution": "Some of these results are doubtful; see the notes after them.", "values": {"sites": {"Nb1": {"Vzz_1e21_V_per_m2": 7.06, "asymmetry": 0.8, "isotope": "93Nb", "quadrupole_coupling_size_MHz": 54.6, "highest_NQR_line_MHz": 8.6}, "Nb2": {"Vzz_1e21_V_per_m2": -2.12, "asymmetry": 0.79, "isotope": "93Nb", "quadrupole_coupling_size_MHz": 16.4, "highest_NQR_line_MHz": 2.58}, "Fe": {"Vzz_1e21_V_per_m2": 5.95, "asymmetry": 0.0}, "Ga": {"Vzz_1e21_V_per_m2": 5.94, "asymmetry": 0.0, "Vzz_axis": "along c", "isotope": "69Ga", "quadrupole_coupling_size_MHz": 24.5, "highest_NQR_line_MHz": 12.3}}}, "structure": {"cell": {"a": 7.203, "c": 3.341}, "sites": [["Nb", "3f", 0.4128, 0, 0], ["Nb", "3g", 0.7469, 0, 0.5], ["Fe", "1a", 0, 0, 0], ["Ga", "2d", "1/3", "2/3", 0.5]], "relaxed_in": "r²SCAN", "starting_structure": "a calculated one from the Alexandria database"}, "ground_state": {"method": "r²SCAN", "program": "dft", "energy_above_hull_meV_per_atom": 53, "magnetic_order": "ferromagnetic"}, "notes_on_the_results": {"notes": ["By Löwdin's projections, Ga's p orbital along the axis of Vzz holds 0.77 electrons, and the two across it 0.89 each on average. These counts move charge from anions to cations, so they compare only between sites with like neighbours, and to about 0.03 electron. In our tests an imbalance of under 0.2 electron followed the gradient poorly.", "At Nb1, Nb2 and Fe, a coarser mesh of k-points may change the gradient by up to a quarter, or by 0.04 × 10²¹ V/m² where it is small.", "Where the asymmetry is near 1, Vzz's sign and axis say little."]}, "run_times": {"this_property": ["r²SCAN single point with electric field gradients, 2 runs (9 atoms, spin-polarised): 71 s (1,539 k-points) and 2.1 min (3,456 k-points) on 16 vCPUs (AMD EPYC).", "r²SCAN single point (9 atoms, 720 k-points, spin-polarised): 3.5 min on 4 vCPUs (AMD EPYC).", "Together these used 67 vCPU-minutes."]}}